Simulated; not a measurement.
{"formula": "Co2MnSi", "space_group": "Fm-3m", "property": "Bader charges", "method": {"name": "r²SCAN, with Bader's analysis of the density", "program": "our DFT code", "known_error": "In our tests on over 100 crystals, our DFT code's and VASP's mean charges of an element differed by 0.01 e in the median, and by about 0.3 e at most, in perchlorates, where our DFT code's match a calculation with all the electrons."}, "notes": ["A Bader charge is not an oxidation state: in a salt it's usually smaller, and in an alloy it also counts how the atoms share the space.", "Our own script averages the atoms' charges, and gives any maximum of the density on a bond between two like atoms of a non-metal or metalloid to those atoms.", "Electrons between the atoms, as in an electride, count as an atom's unless the density has a maximum there.", "The remaining notes are on the crystal's structure and ground state.", "r²SCAN can give a metal moments that are too large, or that the real one lacks, and can choose the wrong order."], "structure": {"cell": {"a": 5.584}, "sites": [["Co", "8c", 0.25, 0.25, 0.25], ["Mn", "4a", 0, 0, 0], ["Si", "4b", 0.5, 0.5, 0.5]], "relaxed_in": "r²SCAN", "starting_structure": "a calculated one from the Materials Project"}, "values": {"mean_charges_e": {"Co": -0.38, "Mn": 0.62, "Si": 0.14}, "mean_basin_volumes_Å3": {"Co": 11.2, "Mn": 9.4, "Si": 11.6}}, "ground_state": {"method": "r²SCAN", "program": "our DFT code", "energy_above_hull_meV_per_atom": 0, "magnetic_order": "ferromagnetic"}, "run_times": {"this_property": ["Our DFT code, r²SCAN single point with Bader charges (4 atoms, 17×17×17 k-mesh, spin-polarised): 33 s on 4 vCPUs (AMD EPYC)."]}}